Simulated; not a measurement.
{"reaction": "Bi(SiMe3)3 → Bi(SiMe3)2 + SiMe3", "what": "Loss of SiMe3 from tris(trimethylsilyl)bismuth as a radical, in the gas", "ligands": {"SiMe3": "trimethylsilyl"}, "about": "Each species is calculated as one uncharged molecule in vacuum, in its lowest form found, whatever its form in a real solid, liquid or vapour. Molecules are chosen to fill series, and some have never been made.", "series": ["Loss of SiMe3 from M(SiMe3)3 as a radical, in the gas", "Loss of X from BiX3 as a radical, in the gas", "Loss of SiMe3 from Bi(SiMe3)Z2 as a radical, in the gas"], "method": {"program": "The DFT code, in Gaussian basis sets, with all electrons and scalar relativity (X2C).", "structures": "Shapes, conformers and spins were searched with the learned potential OrbMol-v2. The lowest few of each spin were then relaxed in PBE0-D3(BJ), which also gave the harmonic vibrations. That used x2c-TZVPPall on C and H, and the energies' basis on other atoms.", "energies": "Single points on those structures, each with a search for lower electronic states, in x2c-TZVPPall (quadruple zeta from K on) with added diffuse functions, and with no counterpoise correction. Open shells are unrestricted, and so is a singlet where that lowers it. Each species has the spin that is lowest in ωB97M-V, which is the main method. ωB97M(2) is a double hybrid.", "CCSD(T)": "On restricted Hartree–Fock orbitals, in x2c-TZVPPall, plus MP2's change on going to x2c-QZVPPall with added diffuse functions. Hf to Hg instead have cc-pwCVTZ-PP and cc-pwCVQZ-PP, with core potentials. The valence is correlated, with any shells just under it, and the rest is frozen. It isn't extrapolated to a complete basis.", "thermal_terms": "An ideal gas at 1 bar, of rigid rotors with PBE0-D3(BJ)'s unscaled harmonic vibrations. The entropy of modes under about 100 cm⁻¹ is damped by Grimme's formula. Only one conformer counts, so entropies and free energies of floppy molecules are rough. All the methods share these terms, and the spin–orbit shift.", "charges_and_bond_orders": "Intrinsic charges and spin populations come from the DFT code's own form of intrinsic atomic orbitals, and bond orders are Wiberg–Mayer indices in similar orbitals.", "spin_orbit_coupling": "Its shift is that of self-consistent two-component PBE0, in a triple-zeta basis with spin–orbit core potentials on heavy atoms. A light degenerate radical has its first-order lowering instead, and a free F, Cl or Br atom has its hydride's shift plus that lowering (an atom's from the DFT code's built-in PBE atom)."}, "check_against_measurements": "This reaction counts as unchecked, as the check had too few cases like it. On 36 measured main-group bond enthalpies (nearly all to H, halogens or alkyls, and none of them to Ga or In), ωB97M-V is off by a mean of 10 kJ/mol (3.1%), and passes the marks that were set beforehand.", "check_of_the_search": "Of 139 random reactions that were searched again, with 2.5 times the effort and other random starts, 0 of 263 species and 2 of 32 saddles came out over 4 kJ/mol lower. The largest fall in a barrier was 41 kJ/mol (13%). The reaction enthalpies moved by a mean of 0.1 kJ/mol (0.04%). That leaves out 1 whose repeat hadn't ended.", "products_less_reactants": {"enthalpy_at_298_K_kJ_per_mol": {"ωB97M-V": 241.2, "PBE0-D3(BJ)": 234.3, "r²SCAN-D4": 216.8, "ωB97M(2)": 243.9, "CCSD(T)": 240.2}, "agreement": "The 5 values agree on its sign. They span 27 kJ/mol, or 11% of ωB97M-V's.", "its_parts_kJ_per_mol": {"ωB97M-V electronic energy": 259.9, "spin–orbit shift": -11.7, "PBE0-D3(BJ) zero-point energy": -6.8, "heating to 298 K": -0.1}, "PBE0-D3(BJ)_entropy_at_298_K_J_per_mol_K": 203, "ωB97M-V_Gibbs_energy_at_1_bar_kJ_per_mol": {"298 K": 181, "500 K": 138, "700 K": 96}, "D3(BJ)_dispersion's_part_of_PBE0's_value_kJ_per_mol": 31.4}, "the_broken_bond_in_PBE0-D3(BJ)": {"ligand": "SiMe3", "distances_Å": {"Bi–Si": 2.651}, "bond_order": 0.93, "relaxed_force_constant_N_per_m": 120, "ligand's_intrinsic_charge_e": 0.06, "ligand's_Bader_charge_e": 0.1, "electronic_energy_to_part_the_unrelaxed_fragments_kJ_per_mol": 255, "their_relaxation_afterwards_kJ_per_mol": {"the rest": -2, "the ligand": -1}}, "ceilings_on_the_rate": {"method": "A rough ceiling, as no path was searched: the equilibrium constant, times the rate at which the two products would rejoin if every collision of hard spheres 5 Å across did so, and at most kT/h. A barrier to rejoining, a change of spin or the need to line up makes the real rate lower, perhaps by powers of ten. It's the forward rate alone, in the high-pressure limit, so a small molecule at a reactor's pressure can be far slower, and a surface far faster. The rates aren't checked against measurements, and an error of 10 kJ/mol changes one 8-fold at 300 °C. The methods share their entropies, whose error can be tenfold too, and isn't in the spread.", "200 °C": {"log10_of_the_rate_per_s": {"ωB97M-V": -6.2, "PBE0-D3(BJ)": -5.4, "r²SCAN-D4": -3.5, "ωB97M(2)": -6.5, "CCSD(T)": -6.1}, "spread_across_methods_in_powers_of_ten": 3.0, "in_ωB97M-V": {"set_by": "the products' parting", "ΔH_kJ_per_mol": 239, "log10_of_the_prefactor_of_exp(−ΔH/RT)_per_s": 20.2}}, "300 °C": {"log10_of_the_rate_per_s": {"ωB97M-V": -1.5, "PBE0-D3(BJ)": -0.9, "r²SCAN-D4": 0.7, "ωB97M(2)": -1.8, "CCSD(T)": -1.4}, "spread_across_methods_in_powers_of_ten": 2.5, "in_ωB97M-V": {"set_by": "the products' parting", "ΔH_kJ_per_mol": 237, "log10_of_the_prefactor_of_exp(−ΔH/RT)_per_s": 20.1}}, "400 °C": {"log10_of_the_rate_per_s": {"ωB97M-V": 1.7, "PBE0-D3(BJ)": 2.3, "r²SCAN-D4": 3.6, "ωB97M(2)": 1.5, "CCSD(T)": 1.8}, "spread_across_methods_in_powers_of_ten": 2.1, "in_ωB97M-V": {"set_by": "the products' parting", "ΔH_kJ_per_mol": 236, "log10_of_the_prefactor_of_exp(−ΔH/RT)_per_s": 20.0}}}, "species": [{"species": "Bi(SiMe3)3", "name": "tris(trimethylsilyl)bismuth", "formula": "C9H27BiSi3", "spin": "singlet", "starts_relaxed": {"by the learned potential": 32, "by DFT, until clearly higher": 1}, "in_PBE0-D3(BJ)": {"bonds_to_the_centre": [{"ligand": "SiMe3", "count": 3, "distances_Å": {"Bi–Si": 2.651}, "bond_order": 0.93, "relaxed_force_constant_N_per_m": 120, "ligand's_intrinsic_charge_e": 0.06}], "angles_degrees": {"Si–Bi–Si": [96]}, "centre's_charge_e": {"intrinsic": -0.18, "Bader": -0.29}, "dipole_moment_D": 0.95, "highest_filled_level_eV": -5.99, "orbital_gap_eV": 5.61, "zero_point_energy_kJ_per_mol": 879.0, "entropy_at_298_K_J_per_mol_K": 698, "strongest_harmonic_infrared_bands_[cm⁻¹,km/mol]": [[840, 554], [858, 398], [1266, 143], [3040, 114], [3121, 105]], "atoms_Å": "Bi 0.000 0.000 0.000; C 1.541 3.354 -0.191; Si 1.394 1.978 1.082; C 0.392 2.605 2.543; C 3.112 1.530 1.695; H 2.144 3.045 -1.047; H 2.013 4.235 0.253; H 0.558 3.649 -0.563; H 0.270 1.828 3.299; H 0.892 3.458 3.012; H -0.603 2.925 2.228; H 3.597 2.422 2.102; H 3.740 1.139 0.894; H 3.069 0.783 2.489; C 3.404 0.047 -1.814; Si 1.588 -0.343 -2.095; C 1.430 -2.127 -2.664; C 0.944 0.789 -3.450; H 3.963 -0.145 -2.735; H 3.833 -0.567 -1.023; H 3.550 1.096 -1.548; H 1.985 -2.279 -3.595; H 0.386 -2.390 -2.846; H 1.825 -2.822 -1.921; H -0.099 0.566 -3.684; H 1.002 1.837 -3.149; H 1.532 0.666 -4.364; C 2.897 -2.252 1.196; Si 1.068 -1.929 1.472; C 0.124 -3.501 1.063; C 0.791 -1.504 3.282; H 3.230 -3.052 1.865; H 3.096 -2.572 0.172; H 3.502 -1.368 1.399; H 0.245 -3.772 0.012; H 0.485 -4.335 1.671; H -0.944 -3.379 1.254; H 1.349 -0.613 3.574; H -0.266 -1.319 3.484; H 1.117 -2.330 3.921"}}, {"species": "Bi(SiMe3)2", "name": "bis(trimethylsilyl)bismuth", "formula": "C6H18BiSi2", "spin": "doublet", "⟨S²⟩_in_ωB97M-V": 0.753, "starts_relaxed": {"by the learned potential": 32, "by DFT, until clearly higher": 1}, "in_PBE0-D3(BJ)": {"bonds_to_the_centre": [{"ligand": "SiMe3", "count": 2, "distances_Å": {"Bi–Si": 2.657}, "bond_order": 0.95, "relaxed_force_constant_N_per_m": 119, "ligand's_intrinsic_charge_e": 0.06}], "angles_degrees": {"Si–Bi–Si": [94]}, "centre's_charge_e": {"intrinsic": -0.12, "Bader": -0.18}, "centre's_intrinsic_spin_population": 1.0, "dipole_moment_D": 1.04, "highest_filled_level_eV": -5.58, "orbital_gap_eV": 2.84, "zero_point_energy_kJ_per_mol": 584.7, "entropy_at_298_K_J_per_mol_K": 565, "strongest_harmonic_infrared_bands_[cm⁻¹,km/mol]": [[840, 323], [856, 220], [870, 148], [1266, 116], [3039, 71]], "atoms_Å": "Bi 0.000 0.000 0.000; C -0.993 -3.646 -0.442; Si 0.180 -2.588 0.575; C 1.944 -3.180 0.311; C -0.259 -2.790 2.391; H -0.938 -4.686 -0.106; H -2.026 -3.310 -0.332; H -0.742 -3.623 -1.504; H 2.251 -3.077 -0.731; H 2.031 -4.235 0.589; H 2.644 -2.610 0.925; H -0.168 -3.838 2.691; H 0.404 -2.198 3.025; H -1.284 -2.470 2.588; C -1.761 -0.949 -3.160; Si -0.048 -0.387 -2.629; C 0.326 1.264 -3.444; C 1.228 -1.640 -3.207; H -2.519 -0.217 -2.874; H -2.030 -1.905 -2.708; H -1.796 -1.065 -4.248; H -0.397 2.025 -3.143; H 0.285 1.170 -4.533; H 1.321 1.623 -3.173; H 2.233 -1.355 -2.891; H 1.021 -2.638 -2.818; H 1.221 -1.696 -4.300"}}, {"species": "SiMe3", "name": "trimethylsilyl radical", "formula": "C3H9Si", "smiles": "C[Si](C)C", "spin": "doublet", "⟨S²⟩_in_ωB97M-V": 0.751}], "run_times": ["search over shapes, conformers and spins, with the learned potential OrbMol-v2, 3 runs (13 to 40 atoms): 19 to 385 s each on 4 vCPUs (AMD EPYC).", "PBE0-D3(BJ) relaxations and vibrations, in the DFT code, 2 runs (27 to 40 atoms): 529 to 595 s each on 16 vCPUs (AMD EPYC).", "single points in four functionals, with PBE0's charges and bond orders, in the DFT code, 2 runs (27 to 40 atoms): 201 to 283 s each on 16 vCPUs (AMD EPYC).", "PBE0-D3(BJ) relaxations and vibrations, in the DFT code (13 atoms): 36 s on 4 vCPUs (AMD EPYC).", "single points in four functionals, with PBE0's charges and bond orders, in the DFT code (13 atoms): 38 s on 4 vCPUs (AMD EPYC).", "PBE0 single points without and with spin–orbit coupling, in the DFT code (40 atoms): 27 s on 16 vCPUs (AMD EPYC).", "CCSD(T) in a triple-zeta basis, and MP2 in a quadruple-zeta one, in the DFT code, 2 runs (27 to 40 atoms): 86 to 102 s each on one H200.", "PBE0 single points without and with spin–orbit coupling, in the DFT code (27 atoms): 176 s on 8 vCPUs (AMD EPYC).", "PBE0 single points without and with spin–orbit coupling, in the DFT code (13 atoms): 22 s on 4 vCPUs (AMD EPYC).", "CCSD(T) in a triple-zeta basis, and MP2 in a quadruple-zeta one, in the DFT code (13 atoms): 49 s on 16 vCPUs (AMD EPYC).", "PBE0-D3(BJ) single points of the two unrelaxed fragments, in the DFT code (27 atoms): 23 s on 16 vCPUs (AMD EPYC)."]}